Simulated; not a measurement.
{"step": "SiHN(CH2CH(CH3)(O))(CH3)2* → SiN(CH2CH(CH3)(O))(CH3)2* + H*", "face": "Ni(111)", "about": "Part of a network of reactions for the thermal atomic layer deposition of Ni on itself. The slab was cut from the crystal at rev-vdW-DF2's lattice (a = 3.497 Å), and is 6.1 Å thick, with its lowest 50% of atoms held. It's a magnet in rev-vdW-DF2, with up to 0.7 μB on an atom, and the learned potentials that proposed its structures take no spin. In rev-vdW-DF2's tests of this slab with Cl, CO and an adatom, a finer k-mesh than the energies' moved an energy of adsorption by up to 0.01 eV (0.8%), a wider cell (where the site was the same) by 0.007 eV (0.4%), and more held layers by 0.01 eV (0.6%), where the percentages are of those energies' mean size. r²SCAN+rVV10 makes the clean slab a stronger magnet than rev-vdW-DF2 does (0.81 μB an atom against 0.65), and can stand apart on it: counted from CH₄ and H₂, it puts a C atom 0.48 eV higher, against at most 0.13 on the pure metals without spin.", "method": "Plane-wave PAW DFT in our DFT code. rev-vdW-DF2 made the structures and vibrations, from starts that learned potentials proposed, and r²SCAN+rVV10, optB88-vdW and RPBE are single points on those structures. optB88-vdW is close kin to rev-vdW-DF2, so their agreement shows little, and RPBE has no dispersion, so it binds large fragments too weakly. A star marks what is adsorbed. Each fragment is alone in its cell on a clean face, where a film that grows is crowded and rough. Energies are electronic, with no zero-point energy unless they say so. The slab is Ni64, with its lowest 32 atoms held, in a cell of 0.85 nm² by 25 Å, with a dipole correction. Its k-mesh is 2×2 shifted for structures and 3×3 shifted for energies, which are extrapolated from a Gaussian smearing of 0.2 eV. Each energy had a search for lower electronic states. rev-vdW-DF2's also tested for a magnet, and the other methods have spin only where it found one. Wavenumbers are with the slab held still, so by the reduced mass the stretch of a bond to one of its atoms is too low, by up to about half where that atom is much the lighter. Reactants and products are each at their lowest found, and apart, from runs that aren't among those timed here. Atoms count as bonded within 1.22 times the sum of their covalent radii plus 0.1 Å, and hollows of different stacking aren't told apart.", "search": "The learned potential PET-MAD began 18 scans and 40 guesses with the bonds half made, and refined the lowest, which it also tried at 24 other places. Another learned potential climbed from 32 copies of the lowest tops. DFT tried 4 of the lowest paths, and a lower one may exist. Moves between sites and conformers are taken to be faster than the step. One calculator jumped between all these structures, which is the likely cause of any warning on its trajectory's energy.", "known_errors": ["Against 15 barriers of small molecules on Ru, Rh, Ir and NiAl, derived from measurements (three are those of functionals that match molecular beams, one of them RPBE), the mean absolute error was 0.41 eV (46% of the mean size) in rev-vdW-DF2, 0.50 (55%) in r²SCAN+rVV10, 0.35 (39%) in optB88-vdW and 0.16 (18%) in RPBE. On average rev-vdW-DF2 put the 7 from the gas 0.56 eV (77%) too low, the 5 splittings on the surface 0.29 eV (31%) too low and the 3 recombinations 0.28 eV (22%) too high. In rev-vdW-DF2, 29 differences between them of over 0.2 eV (0.87 on average) were 58% off, and 86% had the right sign. So rev-vdW-DF2 missed our pass mark (0.2 eV and 25%, with differences under 50% off and 85% right in sign). RPBE met it. Trends between faces are barely tested. No measured case had a halogen, a precursor or a large ligand, or was on Mo or a silicide.", "A random 162 steps were searched again on PET-MAD alone, about three times as hard and from another seed. In rev-vdW-DF2 its top was over 0.1 eV lower (about 14% of a typical barrier) in 24, and that much higher in 11. Only 10 of the lower ones were converged saddles that lead to the products, and those were at most 0.5 eV lower.", "As a test of the program alone, VASP made r²SCAN+rVV10 single points on the same structures for 1099 steps of smaller fragments without spin. Its barriers differed from our DFT code's by a mean 0.004 eV (0.6% of their mean size), and by at most 0.03."], "outcome": "The top is a saddle that was converged on DFT's forces, with a negative curvature along its mode. DFT relaxations from its two sides gave the structures before and after it. Those could stop at 0.05 eV/Å, so either may be a shelf and no true minimum.", "top_above_the_reactants_eV": {"rev-vdW-DF2": 0.3, "r²SCAN+rVV10": 0.26, "optB88-vdW": 0.37, "RPBE": 0.42, "range": "0.16 eV, 47% of their mean size (0.11 eV without RPBE)"}, "reaction_energy_eV": {"rev-vdW-DF2": -0.26, "r²SCAN+rVV10": -0.26, "optB88-vdW": -0.19, "RPBE": -0.15, "range": "0.11 eV, 51% of their mean size (0.07 eV without RPBE)", "signs": "agree"}, "rates": {"about": "By transition-state theory, at kT/h over the highest in free energy of the top and the two sides, with no tunnelling, diffusion or count of equivalent paths. Where two fragments meet, a constant is per site, and is to be multiplied by both coverages. The adsorbate's atoms vibrate harmonically on a rigid slab, with imaginary modes and those under 50 cm⁻¹ raised to that, which understates the entropy of what is loosely bound.", "°C": [200, 300, 400], "forward": {"rev-vdW-DF2_zero_point_change_to_the_top_eV": -0.07, "rev-vdW-DF2_prefactor_over_the_top_at_300_°C_per_s": "9.5e+12", "log10_rate_constant_per_s": {"rev-vdW-DF2": [10.4, 10.9, 11.3], "r²SCAN+rVV10": [10.9, 11.3, 11.6], "optB88-vdW": [9.8, 10.4, 10.8], "RPBE": [9.2, 10.0, 10.5], "range": [1.7, 1.3, 1.1], "range_without_RPBE": [1.1, 0.9, 0.8]}}, "backward": {"rev-vdW-DF2_zero_point_change_to_the_top_eV": -0.05, "rev-vdW-DF2_prefactor_over_the_top_at_300_°C_per_s": "1.6e+13", "log10_rate_constant_per_s": {"rev-vdW-DF2": [7.7, 8.7, 9.4], "r²SCAN+rVV10": [8.0, 9.0, 9.7], "optB88-vdW": [7.7, 8.7, 9.5], "RPBE": [7.6, 8.6, 9.4], "range": [0.4, 0.4, 0.3], "range_without_RPBE": [0.3, 0.3, 0.3]}}}, "in_rev-vdW-DF2": {"apart": {"SiHN(CH2CH(CH3)(O))(CH3)2*": "O to 3 Ni; Si to 3 Ni", "SiN(CH2CH(CH3)(O))(CH3)2*": "O to 3 Ni; Si to 4 Ni", "H*": "H to 3 Ni"}, "along_the_path": {"before": {"eV_against_the_top_on_the_structures_mesh": -0.08, "parting_Si20–H21_Å": 1.67, "bonded": "O to 3 Ni; Si to 4 Ni; H to 1 Ni"}, "top": {"eV_against_the_top_on_the_structures_mesh": 0.0, "parting_Si20–H21_Å": 2.15, "bonded": "O to 3 Ni; Si to 4 Ni; H to 1 Ni"}, "after": {"eV_against_the_top_on_the_structures_mesh": -0.6, "parting_Si20–H21_Å": 3.44, "bonded": "O to 3 Ni; Si to 4 Ni; H to 3 Ni"}}, "at_the_top": {"bonds_to_the_slab_Å": {"O7–Ni(s)": [1.98, 1.99, 2.0], "Si20–Ni(s)": [2.1, 2.1, 2.23, 2.59], "H21–Ni(s)": [1.51]}, "own_bonds_Å": {"C1–C5": 1.53, "C5–O7": 1.42, "C5–C8": 1.53, "C8–N11": 1.52, "N11–C12": 1.49, "N11–C16": 1.49, "N11–Si20": 1.99}, "bader_charge_e": 0.33, "bader_charges_e": {"C1": 0.01, "C5": 0.53, "O7": -1.07, "C8": 0.24, "N11": -1.15, "C12": 0.27, "C16": 0.27, "Si20": 1.12}, "work_function_eV": {"clean": 5.33, "with_it": 2.6}, "d_band_centre_of_the_bonded_atoms_when_clean_eV": -1.46, "moment_of_the_cell_μB": {"clean": 41.45, "with_it": 39.88}, "largest_move_of_a_slab_atom_Å": 0.23, "wavenumbers_cm-1": "505i 51 62 87 162 167 179 196 211 226 238 257 273 287 290 336 340 387 423 463 509 521 538 781 838 887 906 945 994 1043 1064 1077 1097 1155 1164 1208 1268 1284 1316 1344 1361 1389 1391 1419 1423 1428 1431 1438 1444 1455 1739 2897 2910 2925 2931 2937 2963 2996 3006 3019 3020 3039 3045", "structure_Å": "C1 0.00 0.00 3.34; H2 -0.02 -0.07 4.44; H3 0.97 0.40 3.02; H4 -0.11 -1.01 2.91; C5 -1.14 0.88 2.83; H6 -2.10 0.47 3.19; O7 -1.16 0.84 1.41; C8 -0.92 2.31 3.36; H9 -0.08 2.76 2.81; H10 -0.66 2.23 4.43; N11 -2.07 3.30 3.29; C12 -1.66 4.50 4.08; H13 -2.46 5.26 4.02; H14 -1.48 4.21 5.13; H15 -0.74 4.92 3.64; C16 -3.34 2.74 3.83; H17 -4.09 3.53 3.85; H18 -3.70 1.95 3.15; H19 -3.17 2.35 4.84; Si20 -2.39 3.89 1.42; H21 -2.51 6.02 1.69; Ni(s) -1.18 -0.66 0.07; Ni(s) -2.47 1.63 0.15; Ni(s) 0.15 1.50 0.06; Ni(s) -3.86 3.61 -0.05; Ni(s) -0.98 3.64 -0.12; Ni(s) -2.40 5.76 0.21"}}, "run_times": ["a search for a fragment's poses with the learned potential PET-MAD (85 atoms): 858 s on 16 vCPUs (AMD EPYC).", "a search for a step's saddles with the learned potential PET-MAD (85 atoms): 986 s on 16 vCPUs (AMD EPYC).", "rev-vdW-DF2 search for a saddle and its ends in our DFT code, with the learned potential PET-MAD choosing the steps, 2 runs (85 atoms): 516 to 2,592 s each on 16 vCPUs (AMD EPYC, Intel Xeon).", "rev-vdW-DF2 relaxation of a slab in our DFT code (64 atoms): 78 s on 16 vCPUs (AMD EPYC).", "rev-vdW-DF2 single point on a slab in our DFT code, with a search for lower electronic states, 3 runs (64 to 85 atoms): 123 to 526 s each on 16 vCPUs (AMD EPYC, Intel Xeon).", "r²SCAN+rVV10 single point on a slab in our DFT code, with a search for lower electronic states, 2 runs (64 to 85 atoms): 859 to 1,606 s each on 16 vCPUs (AMD EPYC, Intel Xeon).", "optB88-vdW single point on a slab in our DFT code, with a search for lower electronic states, 2 runs (64 to 85 atoms): 277 to 463 s each on 16 vCPUs (AMD EPYC, Intel Xeon).", "RPBE single point on a slab in our DFT code, with a search for lower electronic states, 2 runs (64 to 85 atoms): 187 to 445 s each on 16 vCPUs (Intel Xeon).", "searches for saddles and their ends with a learned potential, and not DFT (85 atoms): 19 s on one shared H100.", "rev-vdW-DF2 force constants of an adsorbate by finite differences in our DFT code, 4 runs (85 atoms): 610 to 1,021 s each on 16 vCPUs (AMD EPYC, Intel Xeon)."]}